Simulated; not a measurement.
{"formula": "Tl3PS4", "space_group": "Pnma", "property": "an insulator's optical gap, which is its quasiparticle gap less the exciton's binding", "method": {"name": "G₀W₀ with the Bethe–Salpeter equation, starting from the crystal as relaxed in r²SCAN+rVV10", "program": "dft", "as_run": ["Optical gap by G₀W₀ and the Bethe–Salpeter equation, in the DFT code, from r²SCAN's states on its structure from r²SCAN+rVV10. Spin–orbit coupling, phonons and the ions' screening are left out."], "by_quantity": ["optical gap: G₀W₀ and the Bethe–Salpeter equation, for the lowest exciton, which may be dark or indirect"], "in_general": "The lowest singlet exciton's binding energy is taken off G₀W₀'s gap from r²SCAN, which copper can make 1 eV too low. Spin–orbit coupling, phonons and the ions' screening are left out. The result missed 45 measured optical gaps above 3 eV by 0.4 eV on average, against HSE06's 0.8. It was 0.3 eV too high in d⁰ and f⁰ oxides under 5 eV, probably partly because our basis is incomplete, and averaged 0.3 too low above 5 eV. The DFT code calculates the quasiparticle levels and solves the equation. Our own scripts extrapolate both in k-points and basis, subtract the binding from the gap, and use the Wannier–Mott formula for an exciton that is too wide.", "caveats": ["No parameter was fitted to measurement, but r²SCAN is G₀W₀'s usual start here because it came nearest to measured gaps in tests, which may have included this crystal."]}, "notes": ["Optical gap by G₀W₀ and the Bethe–Salpeter equation, in the DFT code, from r²SCAN's states on its structure from r²SCAN+rVV10. Spin–orbit coupling, phonons and the ions' screening are left out."], "caution": "Some of these results are doubtful; see the notes after them.", "values": {"optical_gap_by_G₀W₀_and_the_Bethe–Salpeter_equation_in_eV": 2.91, "energy_of_the_lowest_direct_exciton_by_G₀W₀_and_the_Bethe–Salpeter_equation_in_eV": 2.91, "excess_of_the_least_direct_gap_over_the_band_gap_by_G₀W₀_before_the_exciton_in_eV": 0, "binding_energy_of_the_exciton_that_the_optical_gap_counts_in_eV": 0.21, "band_gap_by_G₀W₀_before_the_exciton_in_eV": 3.12, "is_found_to_have_a_dark_or_weak_lowest_exciton_with_no_bright_line_within_0.4_eV_(counted_as_no_if_its_brightness_isn't_calculated)": false}, "structure": {"cell": {"a": 8.758, "b": 10.754, "c": 8.992}, "sites": [["Tl", "4c", 0.1172, 0.25, 0.1114], ["Tl", "8d", 0.0571, 0.5474, 0.3029], ["P", "4c", 0.2222, 0.25, 0.5284], ["S", "4c", 0.0068, 0.25, 0.4396], ["S", "4c", 0.2003, 0.25, 0.7576], ["S", "8d", 0.161, 0.5939, 0.9659]], "relaxed_in": "r²SCAN+rVV10", "starting_structure": "a measured one from the Crystallography Open Database"}, "notes_on_the_results": {"notes": ["Band gap by G₀W₀: 3.12 eV, direct, at a point near k = (0, 0, 0.17). Other k-points, in another valley or along a flat band, lie so near an edge in energy that whether the gap is direct is too close to tell. Taken at face value, the valence band is 0.11 eV lower at a point near k = (0, 0.17, 0.5) than at a point near k = (0, 0, 0.17), and the conduction band is 0.05 eV higher at the zone-boundary point k = (0.5, 0, 0) than at a point near k = (0, 0, 0.17). Here k is in the reciprocal axes of the conventional cell.", "On r²SCAN's bands, all moved by one shift, the equation binds the lowest singlet exciton by 0.21 eV below the least direct gap, with an electronic permittivity of 5.88 in the random-phase approximation, after numerical corrections to the 0.30 and 0.21 eV that meshes of 8 and 36 k-points give. G₀W₀'s own levels, by a run on a coarse mesh, hardly change that.", "The lowest singlet is dark, with an oscillator strength under 0.0001 per nm³. It sets the optical gap all the same, since it can still absorb a little, by itself or with a phonon. Where the first bright line lies isn't settled.", "Optical gap: 2.91 eV, with a numerical error of about 0.11 eV.", "Spin–orbit coupling narrows r²SCAN's gap by 0.17 eV, which isn't included."], "on_the_method": {"uncertainty_of_the_calculation": {"optical gap": "0.11 eV"}}}, "run_times": {"this_calculation": ["G₀W₀@r²SCAN quasiparticle energies with their ground state, 2 runs (32 atoms): 23 s (1 k-point, 2,253 bands, 105 eV screening cutoff) and 2.0 min (4 k-points, 2,059 bands, 100 eV screening cutoff) on 16 vCPUs.", "G₀W₀@r²SCAN quasiparticle energies with their ground state, 3 runs (32 atoms): from 50 s (1 k-point, 4,260 bands, 165 eV screening cutoff) to 2.5 min (1 k-point, 8,247 bands, 260 eV screening cutoff) on 60 vCPUs (AMD EPYC), summing to 4.6 min.", "G₀W₀@r²SCAN quasiparticle energies with their ground state (32 atoms, 1 k-point, 2,059 bands, 100 eV screening cutoff): 45 s on 4 vCPUs (AMD EPYC).", "r²SCAN single point (32 atoms, 3×3×3 k-mesh): 20 s on 4 vCPUs (AMD EPYC).", "r²SCAN single point (32 atoms, 54 k-points): 8 s on 16 vCPUs (AMD EPYC).", "r²SCAN single point with band energies, 6 runs (32 atoms): from 11 s (3×3×3 k-mesh, bands at 17 k-points) to 79 s (54 k-points, bands at 53 k-points) on 16 vCPUs, summing to 3.0 min.", "r²SCAN DFPT permittivity and Born charges with their ground state (32 atoms, 36 k-points, 96-point k-mesh for the field's response in a reduced basis): 6.7 min on 16 vCPUs (AMD EPYC).", "BSE@r²SCAN singlet and triplet excitons with their ground state and RPA screening, 3 runs (32 atoms, 20 valence and 12 conduction bands, 680 empty bands in the screening, 50 eV screening cutoff): from 2.5 min (8 k-points) to 9.2 min (36 k-points) on 16 vCPUs (AMD EPYC), summing to 14 min.", "BSE@r²SCAN singlet and triplet excitons with their ground state and RPA screening (32 atoms, 8 k-points, 60 valence and 47 conduction bands, 2,219 empty bands in the screening, 110 eV screening cutoff): 22 min on 32 vCPUs (Intel Xeon).", "BSE@G₀W₀@r²SCAN singlet exciton with its quasiparticle energies and ground state (32 atoms, 8 k-points, 20 valence and 12 conduction bands, 1,923 empty bands in the screening, 100 eV screening cutoff): 27 min on 16 vCPUs (AMD EPYC).", "r²SCAN+SOC single point with band energies (32 atoms, 3×3×3 k-mesh, with a search for the band edges over many further k-points): 51 s on 16 vCPUs (AMD EPYC).", "Together these used 31 vCPU-hours."]}}